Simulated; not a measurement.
{"formula": "Gd2Ti2O7", "space_group": "Cmc2_1", "property": "spontaneous polarisation and its reversal", "method": {"name": "r²SCAN, by the Berry phase along a path from a relaxed non-polar structure, at 0 K", "program": "The DFT code, with our own scripts for that structure, the path, the branch and the barrier", "known_error": "The error of these figures isn't known, since our tests against measurement counted no such run."}, "notes": ["Of five far references that were found, DFT was given only the two that a learned potential, PET-OMat, chose after relaxing each itself. No value here is the potential's.", "References were sought only in the crystal's primitive cell. An antipolar order that needs a larger cell wasn't tried, and could lie far lower, even below the crystal.", "The search can miss a real ferroelectric, as in our tests it did NaNO₂, which reverses by turning its groups.", "The remaining notes are on the crystal's structure and ground state.", "In a wide-gap oxide of Ti, V, Nb, Ta, Mo or W, the gap in r²SCAN is typically 0 to 15% below the measured edge of absorption, by our tests.", "r²SCAN can choose the wrong magnetic order, or give one to a crystal that really has none."], "caution": "Some of these results are doubtful; see the notes after them.", "structure": {"cell": {"a": 3.755, "b": 25.129, "c": 5.617}, "sites": [["Gd", "4a", 0, 0.0476, 0], ["Gd", "4a", 0, 0.2049, 0.4392], ["Ti", "4a", 0, 0.3374, 0.495], ["Ti", "4a", 0, 0.4346, 0.0245], ["O", "4a", 0, 0.0474, 0.5781], ["O", "4a", 0, 0.149, 0.0568], ["O", "4a", 0, 0.2776, 0.7018], ["O", "4a", 0, 0.2983, 0.2292], ["O", "4a", 0, 0.3731, 0.8814], ["O", "4a", 0, 0.4107, 0.3606], ["O", "4a", 0, 0.4814, 0.7585]], "relaxed_in": "r²SCAN", "starting_structure": "a guess, made by putting other elements into another crystal's structure, and relaxing or resizing it with learned potentials"}, "values": {"spontaneous_polarisation_μC_per_cm2": null, "switching_barrier_upper_bound_meV_per_atom": null, "polar_well_depth_upper_bound_meV_per_atom": null, "ideal_switching_field_upper_bound_MV_per_cm": null}, "ground_state": {"method": "r²SCAN", "program": "dft", "energy_above_hull_meV_per_atom": 30, "magnetic_order": "ferrimagnetic", "kind_of_order_is_decided_in_this_method": false}, "notes_on_the_results": {"notes": ["This run failed a check, so its figures are only in these notes, as calculated, and aren't given as values. The route that was found is so long and so high that it says little of the crystal's own polarisation.", "The polarisation came out as 5.4 μC/cm², along +c. The polarisation is the change from the reference, a non-polar structure halfway to the reversed crystal, on the one branch that the Berry phase follows over 19 points of a path from there to the crystal, which are interpolated and not relaxed. It is the charge that this route carries, and one that moves other atoms, or turns whole molecules, can give another size or the opposite sign.", "Relaxed with its symmetry held, the reference has space group P2/m, and came out 135 meV per atom above the crystal.", "With its own axes and origin, it has a = 6.451 Å, b = 3.453 Å, c = 12.633 Å and beta = 104.67°, with Gd at 1a (0, 0, 0), Gd at 1h (0.5, 0.5, 0.5), Gd at 2m (0.4378, 0, 0.7622), Ti at 1c (0, 0, 0.5), Ti at 1e (0.5, 0.5, 0), Ti at 2n (0.0651, 0.5, 0.263), O at 2m (0.0522, 0, 0.7305), O at 2m (0.3118, 0, 0.566), O at 2m (0.3591, 0, 0.0465), O at 2n (0.0609, 0.5, 0.1187), O at 2n (0.0769, 0.5, 0.4243), O at 2n (0.3455, 0.5, 0.8513) and O at 2n (0.366, 0.5, 0.3042).", "From the reference to the crystal, the crystal's sites move along the polarisation by Gd1 +0.64, Gd2 −0.69, Ti1 −0.44, Ti2 +0.84, O1 +0.22, O2 −0.87, O3 −0.39, O4 −0.51, O5 +0.40, O6 +0.43 and O7 +0.71 Å, measured from the mean of the O atoms. The largest shift in any direction is 2.31 Å, of O.", "Barrier to reversal: at most 767 meV per atom, at 36% of the way from the crystal to the reference. The points between the two are interpolated and not relaxed, so the hump may be far smaller or absent on a better path, and another route could be easier. Without the hump, the barrier would be the reference's own height.", "No switching field is given, since the polarisation, as interpolated over 16 even steps, grows only slowly along part of the path, or falls there.", "The path has a gap at every point that was calculated, and the reference's is 1.99 eV.", "Another reference, in space group P-1, lies 267 meV per atom above the crystal. It gives no polarisation, since it came out with no gap, or one under 0.15 eV, which in a magnet may be a failing of the calculation.", "The search found only far references, which take a large shear, or a shift of over 1.2 Å for some atom or 0.56 Å as a root mean square. A real crystal may well not switch by so long a route.", "A path with a barrier of over 300 meV per atom doesn't show that a field could reverse the crystal.", "The remaining notes are on the crystal's structure and ground state.", "The crystal lies 30 meV per atom above another structure of this formula, one from the Materials Project in space group Fd-3m.", "The magnetic order is undecided, since the lowest states are too close to rank with confidence.", "The gap depends on the order: in r²SCAN and on the same k-points, another state, with opposed spins and no net moment, has a gap that is 0.11 eV wider."]}, "run_times": {"this_property": ["The learned potential PET-OMat, screening of polarisation-switching paths (22 atoms, 5 paths): 29 s on 4 vCPUs (AMD EPYC).", "r²SCAN relaxation, 4 runs (22 atoms, spin-polarised): from 33 s (40 k-points, 7 steps) to 77 s (180 k-points, 7 steps) on 16 vCPUs (AMD EPYC), summing to 3.8 min.", "r²SCAN single point, 2 runs (22 atoms, spin-polarised): 24 s (144 k-points) and 1.8 min (378 k-points) on 16 vCPUs (AMD EPYC).", "r²SCAN single point with band energies, 2 runs (22 atoms, 144 k-points, spin-polarised): 26 s (bands at 29 k-points) and 43 s (bands at 101 k-points) on 16 vCPUs (AMD EPYC).", "r²SCAN single point with Berry-phase polarisation, 21 runs (22 atoms, 245 k-points, spin-polarised): 36 s to 3.8 min each on 16 vCPUs, summing to 33 min.", "Together these used 11 vCPU-hours."]}}